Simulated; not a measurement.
{"formula": "YFe5Al", "space_group": "Pnma", "property": "Bader charges", "method": {"name": "r²SCAN, with Bader's analysis of the density", "program": "our DFT code", "known_error": "In our tests on over 100 crystals, our DFT code's and VASP's mean charges of an element differed by 0.01 e in the median, and by about 0.3 e at most, in perchlorates, where our DFT code's match a calculation with all the electrons."}, "notes": ["Sites are numbered by element in the order of the structure's list, and are given only where an element's atoms differ by 0.05 e or more.", "A Bader charge is not an oxidation state: in a salt it's usually smaller, and in an alloy it also counts how the atoms share the space.", "Our own script averages the atoms' charges, and gives any maximum of the density on a bond between two like atoms of a non-metal or metalloid to those atoms.", "Electrons between the atoms, as in an electride, count as an atom's unless the density has a maximum there.", "The remaining notes are on the crystal's structure and ground state.", "r²SCAN puts the magnetic metals Cr, Fe and Co too low in energy beside many of their compounds, so one that has been made can seem unstable, most of all where that element is among its competing phases.", "r²SCAN can give a metal moments that are too large, or that the real one lacks, and can choose the wrong order."], "structure": {"cell": {"a": 8.057, "b": 4.978, "c": 10.241}, "sites": [["Y", "4c", 0.2388, 0.25, 0.0619], ["Fe", "4c", 0.0849, 0.25, 0.5173], ["Fe", "4c", 0.195, 0.25, 0.7526], ["Fe", "4c", 0.4494, 0.25, 0.6092], ["Fe", "8d", 0.0577, 0.0045, 0.31], ["Al", "4c", 0.351, 0.25, 0.3598]], "relaxed_in": "r²SCAN", "starting_structure": "a calculated one from the Alexandria database"}, "values": {"mean_charges_e": {"Y": 1.6, "Fe": -0.45, "Al": 0.67}, "charges_of_unlike_sites_e": {"Fe1": -0.39, "Fe2": -0.36, "Fe3": -0.57, "Fe4": -0.48}, "mean_basin_volumes_Å3": {"Y": 14.5, "Fe": 15.0, "Al": 13.1}}, "ground_state": {"method": "r²SCAN", "program": "our DFT code", "energy_above_hull_meV_per_atom": 72, "magnetic_order": "ferromagnetic"}, "run_times": {"this_property": ["Our DFT code, r²SCAN single point with Bader charges (28 atoms, 240 k-points, spin-polarised): 4.7 min on 16 vCPUs (Intel Xeon)."]}}